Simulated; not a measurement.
{"material": "La₀.₅Bi₀.₅LuO₃/BiYO₃ on La₀.₅Bi₀.₅LuO₃(001)", "family": "junctions of perovskite oxides", "design": {"substrate": "La0.5Bi0.5LuO3", "face": "001", "first": "La0.5Bi0.5LuO3", "second": "BiYO3"}, "junction": "La₀.₅Bi₀.₅LuO₃/BiYO₃ on La₀.₅Bi₀.₅LuO₃(001)", "structure": "perovskite", "substrate": "La₀.₅Bi₀.₅LuO₃", "face": "(001)", "method": {"program": "dft", "version": "0.2.0 for most permittivities and relaxations of superlattices", "settings": "PAW at 520 eV. Each layer is relaxed in r²SCAN as a strained bulk crystal. Its band edges are those of a dielectric-dependent hybrid, which is PBE0 with its share of exact exchange set once to the inverse of the layer's electronic permittivity in r²SCAN. r²SCAN adds the shifts from a finer k-mesh and from spin–orbit coupling. The potentials at the atoms of an r²SCAN superlattice line up the two layers, whose middles are held while the interfaces relax, and the barriers are the mean of its two interfaces'."}, "check_against_measurements": {"summary": "The barrier for holes was compared with five measured junctions (Schafranek et al., 2011; Treske et al., 2015; Baniecki et al., 2017; Kim et al., 2019; Hoffmann et al., 2026), which are too few for a verdict. Two of the five are photoemission values that their authors think 0.3 and 0.4 eV too small, and two more junctions were left out since laboratories disagree. Its mean error was 0.58 eV in a value, more than the measured values' mean size of 0.34 eV, and 0.43 eV in a change between two junctions, which beats predicting no change (0.73 eV) only through one of the five. Two barriers calculated as 1.1 eV were measured as 0.16 and 0.30 eV, and one calculated as −0.54 eV as 0.15 eV. HSE06, which hadn't been chosen beforehand, did better on the same five, with 0.37 eV in a value and 0.16 eV in a change. The barrier for electrons did worse than predicting no change, with a mean error of 1.2 eV on six junctions, whose values were derived from valence offsets and gaps, or from tunnelling fits that their authors call underestimates (Kim et al., 2017 and 2019; Cho et al., 2021). Alloys and the gaps are unchecked.", "properties": {"barrier for holes": {"bar": "missed, with too few cases, an error in a change of 0.43 eV, against a bar of 0.35 and 0.73 for predicting no change, and an error in a value of 0.58 eV, against a bar of 0.17", "least_change_taken_as_resolved": "0.75 eV"}}, "failed": {"barrier for electrons": "an error in a change of 0.83 eV, against a bar of 0.13 and 0.27 for predicting no change"}}, "warnings": "An alloy is one small ordered cell, the interfaces are undoped, and the atoms don't vibrate. Whether a layer could be grown, or would relax its strain, separate or take another structure, is untested. Each bulk layer keeps a centre of inversion, so a ferroelectric is calculated unpolarised. The superlattice's free planes can polarise. In five junctions with a titanate, barring their moves in the plane changed the r²SCAN line-up by up to 0.05 eV. Relaxed in the DFT code's r²SCAN, eleven alloys' lattice constants lay from 0.1% below to 0.8% above the interpolated ones, so an alloy's strains can be out by that much. Two B cations in equal amounts are in rock-salt order, whose gap may be far from a random alloy's. The layers share an AO plane at one interface and a BO₂ plane at the other, and the barriers are the mean of the two. Those planes leave no charge even where the cations' valences differ, so any electron gas is left out.", "definitions": "The barrier for electrons is the second layer's conduction edge less the first's, and that for holes is the first's valence edge less the second's. Of the four methods, the last is the result, and the only one that the check against measurements speaks of. The substrate only sets the lattice in the plane. Strain is positive under tension, against a lattice that in an alloy is interpolated linearly between calculated ones.", "barriers_from_the_first_layer_into_the_second_eV": {"r²SCAN": {"electrons": -0.24, "holes": -0.132}, "HSE06": {"electrons": -0.316, "holes": -0.241}, "dielectric-dependent hybrid": {"electrons": -0.355, "holes": -0.276}, "that hybrid with spin–orbit coupling": {"electrons": -0.157, "holes": -0.21}}, "calculated_alignment": "straddling (type I)", "layers": [{"material": "La₀.₅Bi₀.₅LuO₃", "is_an_ordered_model_of_an_alloy": true, "strains_along_the_cell_vectors_in_the_plane_percent": [0.0, 0.0], "principal_strains_in_the_plane_percent": [0.0, 0.0], "strain_along_the_growth_percent": 0.15, "mean_bonds_A": {"Lu–O": 2.222}, "mean_B_O_B_angles_degrees": {"in the plane": 140.3, "across the plane": 139.1}, "electronic_permittivity_r2scan": 4.91, "share_of_exact_exchange": 0.204, "orbitals_of_the_edges_r2scan": {"valence": {"O 2p": 0.777, "Lu 4f": 0.068, "La 4f": 0.007, "Bi 6s": 0.131, "Bi 6p": 0.006}, "conduction": {"O 2s": 0.063, "O 2p": 0.185, "Lu 5d": 0.176, "La 5d": 0.016, "La 4f": 0.025, "Bi 6s": 0.011, "Bi 6p": 0.513}}, "gap_eV": {"r²SCAN": 3.544, "HSE06": 4.316, "dielectric-dependent hybrid": 4.695, "that hybrid with spin–orbit coupling": 3.986}, "structure_before_relaxing_A": {"symbols": ["O", "O", "O", "O", "O", "O", "O", "O", "O", "O", "O", "O", "Lu", "Lu", "Lu", "Lu", "La", "Bi", "La", "Bi"], "cell": [[5.899, 0.0, 0.0], [0.0, 5.899, 0.0], [0.0, 0.0, 8.343]], "positions": [[1.327275, 1.622225, -0.208561], [4.276775, 1.327275, 0.208561], [1.622225, 4.571725, -0.208561], [4.571725, 4.276775, 0.208561], [0.29497, 0.0, 2.08575], [2.65453, 2.9495, 2.08575], [1.327275, 1.622225, 4.380061], [4.276775, 1.327275, 3.962939], [1.622225, 4.571725, 4.380061], [4.571725, 4.276775, 3.962939], [-0.29497, 0.0, 6.25725], [3.24447, 2.9495, 6.25725], [0.0, 0.0, 0.0], [2.9495, 2.9495, 0.0], [0.0, 0.0, 4.1715], [2.9495, 2.9495, 4.1715], [2.9495, 0.0, 2.08575], [0.0, 2.9495, 2.08575], [2.9495, 0.0, 6.25725], [0.0, 2.9495, 6.25725]]}, "structure_after_relaxing_A": {"symbols": ["O", "O", "O", "O", "O", "O", "O", "O", "O", "O", "O", "O", "Lu", "Lu", "Lu", "Lu", "La", "Bi", "La", "Bi"], "cell": [[5.899, 0.0, 0.0], [0.0, 5.899, 0.0], [0.0, 0.0, 8.355694]], "positions": [[1.117727, 1.832975, 7.748599], [4.006561, 1.079207, 0.423899], [1.892439, 4.819793, 7.931795], [4.781273, 4.066025, 0.607096], [0.687646, 0.244612, 2.088924], [2.161443, 3.207096, 2.088924], [1.117727, 1.832975, 4.784943], [4.006561, 1.079207, 3.753948], [1.892439, 4.819793, 4.601747], [4.781273, 4.066025, 3.570751], [5.211354, -0.244612, 6.266771], [3.737557, 2.691904, 6.266771], [-0.0, -0.0, 0.0], [2.9495, 2.9495, 0.0], [-0.0, -0.0, 4.177847], [2.9495, 2.9495, 4.177847], [2.972132, -0.247669, 2.088924], [-0.076093, 2.786364, 2.088924], [2.926868, 0.247669, 6.266771], [0.076093, 3.112636, 6.266771]]}}, {"material": "BiYO₃", "is_an_ordered_model_of_an_alloy": false, "strains_along_the_cell_vectors_in_the_plane_percent": [-1.21, -1.21], "principal_strains_in_the_plane_percent": [-1.21, -1.21], "strain_along_the_growth_percent": 0.69, "mean_bonds_A": {"Y–O": 2.274}, "mean_B_O_B_angles_degrees": {"in the plane": 135.2, "across the plane": 133.9}, "electronic_permittivity_r2scan": 5.24, "share_of_exact_exchange": 0.191, "orbitals_of_the_edges_r2scan": {"valence": {"O 2p": 0.779, "Bi 6s": 0.196, "Bi 6p": 0.02}, "conduction": {"O 2s": 0.141, "O 2p": 0.145, "Y 4s": 0.007, "Y 5s": 0.035, "Y 4d": 0.151, "Bi 6p": 0.52}}, "gap_eV": {"r²SCAN": 3.172, "HSE06": 3.759, "dielectric-dependent hybrid": 4.064, "that hybrid with spin–orbit coupling": 3.62}, "structure_before_relaxing_A": {"symbols": ["O", "O", "O", "O", "O", "O", "O", "O", "O", "O", "O", "O", "Y", "Y", "Y", "Y", "Bi", "Bi", "Bi", "Bi"], "cell": [[5.899, 0.0, 0.0], [0.0, 5.899, 0.0], [0.0, 0.0, 8.505688]], "positions": [[1.327275, 1.622225, -0.212649], [4.276775, 1.327275, 0.212649], [1.622225, 4.571725, -0.212649], [4.571725, 4.276775, 0.212649], [0.294941, 0.0, 2.126422], [2.654559, 2.9495, 2.126422], [1.327275, 1.622225, 4.465493], [4.276775, 1.327275, 4.040195], [1.622225, 4.571725, 4.465493], [4.571725, 4.276775, 4.040195], [-0.294941, 0.0, 6.379266], [3.244441, 2.9495, 6.379266], [0.0, 0.0, 0.0], [2.9495, 2.9495, 0.0], [0.0, 0.0, 4.252844], [2.9495, 2.9495, 4.252844], [2.9495, 0.0, 2.126422], [0.0, 2.9495, 2.126422], [2.9495, 0.0, 6.379266], [0.0, 2.9495, 6.379266]]}, "structure_after_relaxing_A": {"symbols": ["O", "O", "O", "O", "O", "O", "O", "O", "O", "O", "O", "O", "Y", "Y", "Y", "Y", "Bi", "Bi", "Bi", "Bi"], "cell": [[5.899, 0.0, 0.0], [0.0, 5.899, 0.0], [0.0, 0.0, 8.502402]], "positions": [[1.010836, 1.900812, 7.915629], [3.960336, 1.048688, 0.586773], [1.938664, 4.850312, 7.915629], [4.888164, 3.998188, 0.586773], [0.86597, 0.263872, 2.125601], [2.08353, 3.213372, 2.125601], [1.010836, 1.900812, 4.837974], [3.960336, 1.048688, 3.664428], [1.938664, 4.850312, 4.837974], [4.888164, 3.998188, 3.664428], [5.03303, -0.263872, 6.376802], [3.81547, 2.685628, 6.376802], [0.0, 0.0, -0.0], [2.9495, 2.9495, -0.0], [-0.0, -0.0, 4.251201], [2.9495, 2.9495, 4.251201], [3.010341, -0.196411, 2.125601], [-0.060841, 2.753089, 2.125601], [2.888659, 0.196411, 6.376802], [0.060841, 3.145911, 6.376802]]}}], "superlattice": {"thicknesses_A": {"BiYO₃": 23.4, "La₀.₅Bi₀.₅LuO₃": 27.2}, "atoms_held": [1, 3, 6, 8, 11, 14, 17, 20, 23, 26, 29, 31, 34, 36, 39, 42, 45, 48, 51, 53, 56, 59, 63, 66, 70, 73, 76, 79, 82, 85, 89, 92, 95, 98, 102, 105, 108, 111, 115, 118], "structure_before_relaxing_A": {"symbols": ["O", "O", "O", "O", "O", "O", "O", "O", "O", "O", "O", "O", "O", "O", "O", "O", "O", "O", "O", "O", "O", "O", "O", "O", "O", "O", "O", "O", "O", "O", "O", "O", "O", "Y", "Y", "Y", "Y", "Y", "Y", "Y", "Y", "Y", "Y", "Y", "Bi", "Bi", "Bi", "Bi", "Bi", "Bi", "Bi", "Bi", "Bi", "Bi", "Bi", "O", "O", "O", "O", "O", "O", "O", "O", "O", "O", "O", "O", "O", "O", "O", "O", "O", "O", "O", "O", "O", "O", "O", "O", "O", "O", "O", "O", "O", "O", "O", "O", "O", "O", "O", "O", "O", "O", "O", "Lu", "Lu", "Lu", "Lu", "Lu", "Lu", "Lu", "Lu", "Lu", "Lu", "Lu", "Lu", "Lu", "La", "La", "La", "Bi", "Bi", "Bi", "La", "La", "La", "La", "Bi", "Bi", "Bi"], "cell": [[5.899, 0.0, 0.0], [0.0, 5.899, 0.0], [0.0, 0.0, 50.537611]], "positions": [[1.010836, 1.900812, 49.950838], [1.010836, 1.900812, 7.915629], [1.010836, 1.900812, 16.418031], [3.960336, 1.048688, 9.089175], [3.960336, 1.048688, 17.591577], [1.938664, 4.850312, 49.950838], [1.938664, 4.850312, 7.915629], [1.938664, 4.850312, 16.418031], [4.888164, 3.998188, 9.089175], [4.888164, 3.998188, 17.591577], [0.86597, 0.263872, 2.125601], [0.86597, 0.263872, 10.628003], [0.86597, 0.263872, 19.130405], [2.08353, 3.213372, 2.125601], [2.08353, 3.213372, 10.628003], [2.08353, 3.213372, 19.130405], [1.010836, 1.900812, 4.837974], [1.010836, 1.900812, 13.340376], [1.010836, 1.900812, 21.842778], [3.960336, 1.048688, 3.664428], [3.960336, 1.048688, 12.16683], [3.960336, 1.048688, 20.669232], [1.938664, 4.850312, 4.837974], [1.938664, 4.850312, 13.340376], [1.938664, 4.850312, 21.842778], [4.888164, 3.998188, 3.664428], [4.888164, 3.998188, 12.16683], [4.888164, 3.998188, 20.669232], [5.03303, 5.635128, 6.376802], [5.03303, 5.635128, 14.879204], [3.81547, 2.685628, 6.376802], [3.81547, 2.685628, 14.879204], [3.81547, 2.685628, 23.381606], [0.0, 0.0, -0.0], [0.0, 0.0, 8.502402], [0.0, 0.0, 17.004804], [2.9495, 2.9495, 8.502402], [2.9495, 2.9495, 17.004804], [0.0, 0.0, 4.251201], [0.0, 0.0, 12.753603], [0.0, 0.0, 21.256005], [2.9495, 2.9495, 4.251201], [2.9495, 2.9495, 12.753603], [2.9495, 2.9495, 21.256005], [3.010341, 5.702589, 2.125601], [3.010341, 5.702589, 10.628003], [3.010341, 5.702589, 19.130405], [5.838159, 2.753089, 2.125601], [5.838159, 2.753089, 10.628003], [5.838159, 2.753089, 19.130405], [2.888659, 0.196411, 6.376802], [2.888659, 0.196411, 14.879204], [0.060841, 3.145911, 6.376802], [0.060841, 3.145911, 14.879204], [0.060841, 3.145911, 23.381606], [1.117727, 1.832975, 24.863434], [1.117727, 1.832975, 33.219128], [1.117727, 1.832975, 41.574822], [4.006561, 1.079207, 25.894428], [4.006561, 1.079207, 34.250122], [4.006561, 1.079207, 42.605816], [4.006561, 1.079207, 0.423899], [1.892439, 4.819793, 25.04663], [1.892439, 4.819793, 33.402324], [1.892439, 4.819793, 41.758018], [4.781273, 4.066025, 26.077625], [4.781273, 4.066025, 34.433319], [4.781273, 4.066025, 42.789013], [4.781273, 4.066025, 0.607096], [0.687646, 0.244612, 27.559453], [0.687646, 0.244612, 35.915147], [0.687646, 0.244612, 44.270841], [2.161443, 3.207096, 27.559453], [2.161443, 3.207096, 35.915147], [2.161443, 3.207096, 44.270841], [1.117727, 1.832975, 30.255472], [1.117727, 1.832975, 38.611166], [1.117727, 1.832975, 46.96686], [4.006561, 1.079207, 29.224477], [4.006561, 1.079207, 37.580171], [4.006561, 1.079207, 45.935865], [1.892439, 4.819793, 30.072276], [1.892439, 4.819793, 38.42797], [1.892439, 4.819793, 46.783664], [4.781273, 4.066025, 29.04128], [4.781273, 4.066025, 37.396974], [4.781273, 4.066025, 45.752668], [5.211354, 5.654388, 23.381606], [5.211354, 5.654388, 31.7373], [5.211354, 5.654388, 40.092994], [5.211354, 5.654388, 48.448688], [3.737557, 2.691904, 31.7373], [3.737557, 2.691904, 40.092994], [3.737557, 2.691904, 48.448688], [0.0, 0.0, 25.470529], [0.0, 0.0, 33.826223], [0.0, 0.0, 42.181917], [2.9495, 2.9495, 25.470529], [2.9495, 2.9495, 33.826223], [2.9495, 2.9495, 42.181917], [2.9495, 2.9495, -0.0], [0.0, 0.0, 29.648376], [0.0, 0.0, 38.00407], [0.0, 0.0, 46.359764], [2.9495, 2.9495, 29.648376], [2.9495, 2.9495, 38.00407], [2.9495, 2.9495, 46.359764], [2.972132, 5.651331, 27.559453], [2.972132, 5.651331, 35.915147], [2.972132, 5.651331, 44.270841], [5.822907, 2.786364, 27.559453], [5.822907, 2.786364, 35.915147], [5.822907, 2.786364, 44.270841], [2.926868, 0.247669, 23.381606], [2.926868, 0.247669, 31.7373], [2.926868, 0.247669, 40.092994], [2.926868, 0.247669, 48.448688], [0.076093, 3.112636, 31.7373], [0.076093, 3.112636, 40.092994], [0.076093, 3.112636, 48.448688]]}, "structure_after_relaxing_A": {"symbols": ["O", "O", "O", "O", "O", "O", "O", "O", "O", "O", "O", "O", "O", "O", "O", "O", "O", "O", "O", "O", "O", "O", "O", "O", "O", "O", "O", "O", "O", "O", "O", "O", "O", "Y", "Y", "Y", "Y", "Y", "Y", "Y", "Y", "Y", "Y", "Y", "Bi", "Bi", "Bi", "Bi", "Bi", "Bi", "Bi", "Bi", "Bi", "Bi", "Bi", "O", "O", "O", "O", "O", "O", "O", "O", "O", "O", "O", "O", "O", "O", "O", "O", "O", "O", "O", "O", "O", "O", "O", "O", "O", "O", "O", "O", "O", "O", "O", "O", "O", "O", "O", "O", "O", "O", "O", "Lu", "Lu", "Lu", "Lu", "Lu", "Lu", "Lu", "Lu", "Lu", "Lu", "Lu", "Lu", "Lu", "La", "La", "La", "Bi", "Bi", "Bi", "La", "La", "La", "La", "Bi", "Bi", "Bi"], "cell": [[5.899, 0.0, 0.0], [0.0, 5.899, 0.0], [0.0, 0.0, 50.537611]], "positions": [[1.138286, 1.829295, 49.914004], [1.010836, 1.900812, 7.915629], [1.015109, 1.897552, 16.413397], [3.960336, 1.048688, 9.089175], [3.970969, 1.058304, 17.624402], [1.857264, 4.760789, 50.005404], [1.938664, 4.850312, 7.915629], [1.938204, 4.847791, 16.410441], [4.888164, 3.998188, 9.089175], [4.902893, 3.990253, 17.581686], [0.866446, 0.272507, 2.14584], [0.86597, 0.263872, 10.628003], [0.876259, 0.278225, 19.12092], [2.094095, 3.19216, 2.124975], [2.08353, 3.213372, 10.628003], [2.0756, 3.203274, 19.109401], [1.02106, 1.896223, 4.839311], [1.010836, 1.900812, 13.340376], [1.125478, 1.817867, 21.938752], [3.982288, 1.061376, 3.616693], [3.960336, 1.048688, 12.16683], [3.902406, 0.997109, 20.762897], [1.942415, 4.844765, 4.844205], [1.938664, 4.850312, 13.340376], [1.850569, 4.776853, 21.848057], [4.912315, 3.983907, 3.668966], [4.888164, 3.998188, 12.16683], [4.914854, 3.96027, 20.684386], [5.030068, 5.634554, 6.376356], [5.03303, 5.635128, 14.879204], [3.819339, 2.681978, 6.37399], [3.81547, 2.685628, 14.879204], [3.763498, 2.66614, 23.374409], [0.009689, -0.020834, 0.006931], [0.0, 0.0, 8.502402], [0.004022, -0.000572, 17.005624], [2.9495, 2.9495, 8.502402], [2.951622, 2.951638, 17.001468], [0.000992, -0.001345, 4.253671], [0.0, 0.0, 12.753603], [0.013291, -0.019424, 21.277995], [2.957385, 2.948941, 4.245166], [2.9495, 2.9495, 12.753603], [2.943847, 2.98533, 21.236759], [2.999054, 5.716881, 2.082676], [3.010341, 5.702589, 10.628003], [3.004401, 5.715809, 19.157901], [5.842048, 2.748129, 2.129468], [5.838159, 2.753089, 10.628003], [5.840702, 2.74645, 19.111979], [2.884311, 0.194591, 6.379652], [2.888659, 0.196411, 14.879204], [0.064432, 3.144783, 6.371964], [0.060841, 3.145911, 14.879204], [0.096627, 3.120309, 23.386976], [1.133957, 1.8273, 24.876858], [1.117727, 1.832975, 33.219128], [1.117344, 1.836126, 41.576314], [4.001145, 1.081393, 25.907681], [4.006561, 1.079207, 34.250122], [4.003481, 1.079107, 42.603403], [3.891219, 1.025213, 0.485993], [1.888322, 4.824229, 25.085644], [1.892439, 4.819793, 33.402324], [1.89327, 4.823265, 41.762705], [4.783295, 4.070235, 26.087197], [4.781273, 4.066025, 34.433319], [4.784823, 4.066101, 42.787669], [4.863972, 3.965676, 0.570063], [0.675854, 0.251478, 27.56666], [0.687646, 0.244612, 35.915147], [0.679655, 0.254565, 44.268734], [2.169853, 3.203878, 27.564587], [2.161443, 3.207096, 35.915147], [2.167521, 3.208215, 44.274551], [1.115863, 1.835445, 30.255772], [1.117727, 1.832975, 38.611166], [1.130956, 1.833187, 46.969948], [4.000129, 1.07495, 29.236571], [4.006561, 1.079207, 37.580171], [4.001282, 1.088523, 45.936398], [1.891454, 4.821578, 30.071006], [1.892439, 4.819793, 38.42797], [1.889116, 4.83099, 46.75807], [4.786577, 4.061821, 29.052011], [4.781273, 4.066025, 37.396974], [4.781068, 4.074763, 45.75392], [5.180063, 5.670353, 23.385264], [5.209645, 5.653908, 31.740964], [5.211354, 5.654388, 40.092994], [5.190071, 5.683159, 48.444424], [3.738252, 2.693189, 31.74045], [3.737557, 2.691904, 40.092994], [3.740729, 2.680195, 48.479709], [-0.011811, 0.005032, 25.478746], [0.0, 0.0, 33.826223], [-0.002794, 0.002869, 42.180623], [2.963455, 2.957965, 25.474029], [2.9495, 2.9495, 33.826223], [2.95156, 2.951344, 42.183199], [2.936414, 2.98412, 0.037879], [-0.005005, 0.001468, 29.654477], [0.0, 0.0, 38.00407], [-0.007426, 0.009884, 46.35592], [2.952643, 2.950083, 29.653314], [2.9495, 2.9495, 38.00407], [2.957926, 2.963189, 46.369684], [2.959953, 5.653425, 27.569911], [2.972132, 5.651331, 35.915147], [2.964073, 5.656854, 44.26984], [5.833106, 2.789105, 27.56638], [5.822907, 2.786364, 35.915147], [5.828982, 2.794001, 44.27314], [2.899447, 0.271889, 23.434901], [2.925529, 0.249423, 31.738139], [2.926868, 0.247669, 40.092994], [2.905358, 0.274265, 48.414524], [0.075658, 3.115253, 31.73855], [0.076093, 3.112636, 40.092994], [0.088954, 3.118485, 48.46135]]}}, "run_times": ["r²SCAN relaxation of a strained layer in the DFT code, 4 runs (20 atoms): 83 to 152 s each on 16 vCPUs (AMD EPYC, Intel Xeon).", "r²SCAN bands and permittivity of a strained layer in the DFT code, 2 runs (20 atoms): 113 to 136 s each on 16 vCPUs (AMD EPYC, Intel Xeon).", "r²SCAN, HSE06, dielectric-dependent hybrid and spin–orbit levels of a strained layer in the DFT code, 2 runs (20 atoms): 190 to 338 s each on 16 vCPUs (AMD EPYC, Intel Xeon).", "r²SCAN relaxation of the superlattice (120 atoms): 439 s on 16 vCPUs (Intel Xeon)."]}